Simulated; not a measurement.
{"formula": "MgFeRh2", "space_group": "P4/mmm", "property": "electric field gradients and quadrupole couplings", "method": {"name": "r²SCAN", "program": "dft", "known_error": "In our tests on 74 crystals, none a known magnet or with a U, 83 quadrupole couplings lay typically 10% from the measured ones, but small ones can be far off, and in four salts with nearly degenerate d orbitals Fe's Mössbauer splittings were mostly 1.6 to 3 times too large."}, "notes": ["The gradients are for atoms at rest. Vzz is the tensor's principal value of largest size. A coupling is the size of eQVzz/h, for the isotope's tabulated quadrupole moment Q (Stone, IAEA, INDC(NDS)-0833, 2021).", "The gradients are those of the magnetic state, whose order, uneven filling of the orbitals or slight distortion can give a site a gradient or an asymmetry that the structure's symmetry forbids. Where it makes a site's atoms differ, the largest is given. An NQR line leaves out the hyperfine field of that order, which would split it.", "The remaining notes are on the crystal's structure and ground state.", "r²SCAN puts the magnetic metals Cr, Fe and Co too low in energy beside many of their compounds, so one that has been made can seem unstable, most of all where that element is among its competing phases.", "r²SCAN can give a metal moments that are too large, or that the real one lacks, and can choose the wrong order."], "caution": "Some of these results are doubtful; see the notes after them.", "values": {"sites": {"Mg": {"Vzz_1e21_V_per_m2": -0.02}, "Fe": {"Vzz_1e21_V_per_m2": -1.3, "asymmetry": 0.0}, "Rh": {"Vzz_1e21_V_per_m2": 1.09, "asymmetry": 0.73}}}, "structure": {"cell": {"a": 4.288, "c": 3.02}, "sites": [["Mg", "1a", 0, 0, 0], ["Fe", "1c", 0.5, 0.5, 0], ["Rh", "2e", 0, 0.5, 0.5]], "relaxed_in": "r²SCAN", "starting_structure": "a calculated one from the Open Quantum Materials Database"}, "ground_state": {"method": "r²SCAN", "program": "dft", "energy_above_hull_meV_per_atom": 33, "magnetic_order": "ferromagnetic"}, "notes_on_the_results": {"notes": ["At Fe and Rh, a coarser mesh of k-points may change the gradient by up to a quarter, or by 0.04 × 10²¹ V/m² where it is small.", "At Mg the asymmetry comes out as 0.00, with Vzz along c, and 25Mg's coupling and highest NQR line as 0.088 and 0.026 MHz. Only Vzz is given as a value, and it shows only that the gradient is near zero, since in a metal so small a one may be mostly the k-mesh's noise.", "The remaining notes are on the crystal's structure and ground state.", "The crystal lies 33 meV per atom above another structure of this formula, one from OQMD in space group P4/mmm too but with its atoms arranged differently."]}, "run_times": {"this_property": ["r²SCAN single point with electric field gradients, 2 runs (4 atoms, spin-polarised): 29 s (7,056 k-points) and 46 s (17,576 k-points) on 16 vCPUs (AMD EPYC)."]}}